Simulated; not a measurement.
{"formula": "K4GeO4", "space_group": "P2_1/c", "property": "refractive index and optical absorption", "method": {"name": "r²SCAN by independent particles, moved to HSE06's gap, without excitons, local fields, phonons or spin–orbit coupling", "program": "dft", "known_error": "In our tests on 54 crystals with direct gaps over 1.2 eV, it missed the refractive index measured below the gap by 3% on average, while Abbe numbers were about a quarter too high, and absorption near the edge was often only half the measured."}, "notes": ["The remaining notes are on the crystal's structure and ground state.", "The gap in r²SCAN is typically 20 to 30% too narrow, by our tests."], "values": {"refractive_index_at_long_wavelengths": 1.61, "electronic_permittivity": 2.59, "refractive_index_at_589_nm": 1.63, "refractive_index_at_589_nm_by_polarisation": {"at 19° from a": 1.63, "along b": 1.63, "at 41° from c": 1.64}, "birefringence_at_long_wavelengths": 0.011, "birefringence_at_589_nm": 0.012, "abbe_number": 41, "onset_of_direct_absorption_at_1_per_μm_eV": 5.03, "onset_above_band_gap_eV": 0.51, "onset_of_direct_absorption_at_10_per_μm_eV": 5.55, "direct_absorption_at_589_nm_per_μm": 0, "efficiency_of_an_ideal_solar_cell_0.5_μm_thick_by_direct_absorption_percent": 0.0}, "structure": {"cell": {"a": 10.436, "b": 6.548, "c": 10.475, "beta": 111.76}, "sites": [["K", "4e", 0.0599, 0.0903, 0.197], ["K", "4e", 0.1627, 0.6057, 0.0831], ["K", "4e", 0.3672, 0.6708, 0.8884], ["K", "4e", 0.4298, 0.1999, 0.7977], ["Ge", "4e", 0.2415, 0.1341, 0.9903], ["O", "4e", 0.0784, 0.2602, 0.4673], ["O", "4e", 0.2227, 0.4981, 0.3369], ["O", "4e", 0.3039, 0.5315, 0.6357], ["O", "4e", 0.362, 0.1619, 0.5186]], "relaxed_in": "r²SCAN", "starting_structure": "a measured one from the Crystallography Open Database"}, "ground_state": {"method": "r²SCAN", "program": "dft", "energy_above_hull_meV_per_atom": 0, "magnetic_order": "none"}, "notes_on_the_results": {"notes": ["Every transition is moved up by 1.01 eV, which makes the least direct gap 4.56 eV, as in HSE06. The band gap in HSE06 is 4.53 eV, and without phonons nothing is absorbed between the two.", "The transition across r²SCAN's least direct gap, at Γ, is weak: its Kane energy 2|p|²/m is 0.13 eV, as a mean over polarisations. That is summed over the 3 transitions within about 0.03 eV of the lowest. The first transition at that point whose mean Kane energy is 1 eV or more lies 0.49 eV higher.", "Direct absorption that is under 1 per μm, but can still matter in a thick piece, begins at the least direct gap of 4.56 eV.", "The polarisations' onsets lie close together: their spread, from where one reaches 1 per μm to where all do, is 0.06 eV.", "Up to 12 eV, the mean ε₂, smoothed by 0.1 eV, has a peak of 2.4 at 8.5 eV.", "The onsets share the error of HSE06's gap. In our tests on crystals other than halides to which it gave 4 to 6 eV, HSE06 missed 14 measured band gaps by 0.4 eV on average, nearly always too narrow, and 28 edges of absorption by as much, either way."]}, "run_times": {"this_property": ["HSE06 single point with band energies (36 atoms, 12 k-points, bands at 7 k-points): 26 s on 32 vCPUs (AMD EPYC).", "r²SCAN single point with independent-particle optics (36 atoms, 32 k-points, 16-point k-mesh for the optics, 278 bands, k·p interpolation between the k-points): 51 s on 16 vCPUs (AMD EPYC).", "r²SCAN single point with independent-particle optics (36 atoms, 32 k-points, 1 k-point for the optics, 70 empty bands): 25 s on 16 vCPUs (AMD EPYC).", "Together these used 34 vCPU-minutes."]}}